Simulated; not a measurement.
{"formula": "KCuZnS2", "space_group": "Cmme", "property": "refractive index and optical absorption", "method": {"name": "r²SCAN by independent particles, moved to HSE06's gap, without excitons, local fields, phonons or spin–orbit coupling", "program": "dft", "known_error": "In our tests on 54 crystals with direct gaps over 1.2 eV, it missed the refractive index measured below the gap by 3% on average, while Abbe numbers were about a quarter too high, and absorption near the edge was often only half the measured."}, "notes": ["The onsets share the error of HSE06's gap. In our tests on 80 compounds of Cu or Ag, HSE06 missed the measured gap by 0.35 eV on average, and was usually too narrow.", "Coordinates of k are in the reciprocal axes of the conventional cell.", "The remaining notes are on the crystal's structure and ground state.", "r²SCAN puts Cu's and Ag's filled d levels too high, so such a compound's gap is typically 0.6 to 1.1 eV too narrow, and can close."], "values": {"refractive_index_at_long_wavelengths": 2.16, "electronic_permittivity": 4.65, "refractive_index_at_589_nm": 2.25, "refractive_index_at_589_nm_by_polarisation": {"along a": 2.3, "along b": 2.17, "along c": 2.27}, "birefringence_at_long_wavelengths": 0.096, "birefringence_at_589_nm": 0.129, "abbe_number": 17, "onset_of_direct_absorption_at_1_per_μm_eV": 3.55, "onset_above_band_gap_eV": 0.23, "onset_of_direct_absorption_at_10_per_μm_eV": 4.05, "direct_absorption_at_589_nm_per_μm": 0, "efficiency_of_an_ideal_solar_cell_0.5_μm_thick_by_direct_absorption_percent": 1.2}, "structure": {"cell": {"a": 5.87, "b": 13.201, "c": 5.694}, "sites": [["K", "4g", 0, 0.25, 0.2426], ["Cu", "4c", 0, 0, 0], ["Zn", "4b", 0.25, 0, 0.5], ["S", "8m", 0, 0.1068, 0.7167]], "relaxed_in": "r²SCAN", "starting_structure": "a calculated one from the Alexandria database"}, "ground_state": {"method": "r²SCAN", "program": "dft", "energy_above_hull_meV_per_atom": 29, "magnetic_order": "none"}, "notes_on_the_results": {"notes": ["Every transition is moved up by 0.87 eV, which makes the least direct gap 3.36 eV, as in HSE06. The band gap in HSE06 is 3.33 eV, and without phonons nothing is absorbed between the two.", "The transition across r²SCAN's least direct gap, at the zone-boundary point k = (0, 1, 0), is weak: its Kane energy 2|p|²/m is 0.62 eV, as a mean over polarisations (0.00 along a, 0.00 along b and 1.9 along c). The first transition at that point whose mean Kane energy is 1 eV or more lies 0.48 eV higher.", "Some polarisation reaches 1 per μm at 3.40 eV, and at 3.68 eV all of them do, a spread of 0.28 eV. By axis, it is first reached at 3.66 eV along a, 3.68 eV along b and 3.40 eV along c.", "Up to 10 eV, the mean ε₂, smoothed by 0.1 eV, has peaks of 6.7 at 5.5 eV and 7.0 at 7.4 eV."]}, "run_times": {"this_property": ["HSE06 single point with band energies (10 atoms, 48 k-points, bands at 2 k-points): 20 s on 16 vCPUs (Intel Xeon).", "r²SCAN single point with independent-particle optics (10 atoms, 96 k-points, 48-point k-mesh for the optics, 94 bands, k·p interpolation between the k-points): 71 s on 4 vCPUs (Intel Xeon).", "r²SCAN single point with independent-particle optics (10 atoms, 96 k-points, 1 k-point for the optics, 18 empty bands): 26 s on 4 vCPUs (Intel Xeon).", "Together these used 12 vCPU-minutes."]}}